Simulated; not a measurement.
{"series": "A radical breaks one of a surface atom's bonds (the etchant: X; the surface: Si₀.₅Ge₀.₅(100)-(2×1), with one X on each dimer atom; the site: atom 49, (*Si)SiX₃; the bond: to *Si (a back bond); the atom's end groups: X₃; the atom's bonds to the solid: 1; the atom that the radical attacks: the reacting one; the earlier steps: 2 × X₂)", "what_changes": "the halogen X", "about": "These values are gathered from the members' own records, and the series may have further members that aren't given here. A pair of members is compared in the methods that have both. The methods disagree on it if two put it in opposite orders, each by more than any stated margin, and it's otherwise too close to tell if one is within that margin. Signs are counted likewise. A percentage is null where the mean size is within the margin. Agreement between methods doesn't show that they're right.", "quantities": [{"quantity": "the largest rise on the whole way from the reactants to the products, any desorption included, in eV", "methods_and_checks": [{"for": ["F"], "about": "Plane-wave PAW DFT on slabs in the DFT code, with no zero-point terms. A learned potential proposed the structures, r²SCAN+rVV10 converged them, and any other method is a single point on those. For five abstractions of H from silanes and germane by H or Br atoms in the gas, whose measured activation energies are 0.03 to 0.22 eV, r²SCAN+rVV10 and HSE06-D3(BJ) gave no barrier, and CCSD(T) on r²SCAN+rVV10's paths was 67% too low, so all missed our mark. The highest step of one atom's removal didn't predict the measured activation energies of eight whole etches of Si and SiO₂, and missed our mark. Three of those, all by halogens or their atoms, had a stage for which no path to a stable product was found, and the other five were off by 0.8 eV on average (about 80%). RPBE has no dispersion term, so can put a state that dispersion binds, as it does a large adsorbed molecule, far too high. The methods' agreement is therefore also counted without it."}, {"for": ["Cl"], "about": "Plane-wave PAW DFT on slabs in the DFT code, with no zero-point terms. A learned potential proposed the structures, r²SCAN+rVV10 converged them, and any other method is a single point on those. For five abstractions of H from silanes and germane by H or Br atoms in the gas, whose measured activation energies are 0.03 to 0.22 eV, r²SCAN+rVV10 and HSE06-D3(BJ) gave no barrier, and CCSD(T) on r²SCAN+rVV10's paths was 67% too low, so all missed our mark. The highest step of one atom's removal didn't predict the measured activation energies of eight whole etches of Si and SiO₂, and missed our mark. Three of those, all by halogens or their atoms, had a stage for which no path to a stable product was found, and the other five were off by 0.8 eV on average (about 80%). RPBE has no dispersion term, so can put a state that dispersion binds, as it does a large adsorbed molecule, far too high. The methods' agreement is therefore also counted without it. A value “on a cluster” is a hybrid's on the slab, corrected to the named method on a cluster that is cut from it, and so isn't independent of that hybrid's."}], "members": [{"member": "F", "note": "No saddle was found. Its own record lists a doubt. Earlier steps left its group in a pit, and the value includes the relief of any strain there.", "r²SCAN+rVV10": 0.58, "HSE06-D3(BJ)": 0.49, "rev-vdW-DF2": 0.42, "RPBE": 0.0}, {"member": "Cl", "note": "Its own record lists a doubt. Earlier steps left its group in a pit, and the value includes the relief of any strain there. Its layer is crowded, and the value includes that strain or its relief.", "r²SCAN+rVV10": 0.46, "HSE06-D3(BJ)": 0.61, "rev-vdW-DF2": 0.39, "RPBE": 0.56}], "agreement": {"margin": 0.03, "all methods but RPBE": {"on_each_member's_sign": {"agree": 2, "disagree": 0}, "on_each_pair's_order": {"agree": 0, "disagree": 1}}, "all methods": {"on_each_member's_sign": {"agree": 1, "disagree": 0, "too_close_to_tell": 1}, "on_each_pair's_order": {"agree": 0, "disagree": 1}}, "HSE06-D3(BJ) against r²SCAN+rVV10": {"on_each_member's_sign": {"agree": 2, "disagree": 0}, "on_each_pair's_order": {"agree": 0, "disagree": 1}, "mean_difference": 0.03, "mean_absolute_difference_as_percent_of_the_mean_size": 23.1, "mean_absolute_difference_in_changes_between_members_as_percent_of_their_mean_size": 200.0}, "rev-vdW-DF2 against r²SCAN+rVV10": {"on_each_member's_sign": {"agree": 2, "disagree": 0}, "on_each_pair's_order": {"agree": 0, "disagree": 0, "too_close_to_tell": 1}, "mean_difference": -0.115, "mean_absolute_difference_as_percent_of_the_mean_size": 22.1, "mean_absolute_difference_in_changes_between_members_as_percent_of_their_mean_size": 75.0}, "RPBE against r²SCAN+rVV10": {"on_each_member's_sign": {"agree": 1, "disagree": 0, "too_close_to_tell": 1}, "on_each_pair's_order": {"agree": 0, "disagree": 1}, "mean_difference": -0.24, "mean_absolute_difference_as_percent_of_the_mean_size": 65.4, "mean_absolute_difference_in_changes_between_members_as_percent_of_their_mean_size": 566.7}}}, {"quantity": "the reaction energy, in eV", "methods_and_checks": [{"for": ["F"], "about": "Plane-wave PAW DFT on slabs in the DFT code, with no zero-point terms. A learned potential proposed the structures, r²SCAN+rVV10 converged them, and any other method is a single point on those. For five abstractions of H from silanes and germane by H or Br atoms in the gas, whose measured activation energies are 0.03 to 0.22 eV, r²SCAN+rVV10 and HSE06-D3(BJ) gave no barrier, and CCSD(T) on r²SCAN+rVV10's paths was 67% too low, so all missed our mark. The highest step of one atom's removal didn't predict the measured activation energies of eight whole etches of Si and SiO₂, and missed our mark. Three of those, all by halogens or their atoms, had a stage for which no path to a stable product was found, and the other five were off by 0.8 eV on average (about 80%). RPBE has no dispersion term, so can put a state that dispersion binds, as it does a large adsorbed molecule, far too high. The methods' agreement is therefore also counted without it."}, {"for": ["Cl"], "about": "Plane-wave PAW DFT on slabs in the DFT code, with no zero-point terms. A learned potential proposed the structures, r²SCAN+rVV10 converged them, and any other method is a single point on those. For five abstractions of H from silanes and germane by H or Br atoms in the gas, whose measured activation energies are 0.03 to 0.22 eV, r²SCAN+rVV10 and HSE06-D3(BJ) gave no barrier, and CCSD(T) on r²SCAN+rVV10's paths was 67% too low, so all missed our mark. The highest step of one atom's removal didn't predict the measured activation energies of eight whole etches of Si and SiO₂, and missed our mark. Three of those, all by halogens or their atoms, had a stage for which no path to a stable product was found, and the other five were off by 0.8 eV on average (about 80%). RPBE has no dispersion term, so can put a state that dispersion binds, as it does a large adsorbed molecule, far too high. The methods' agreement is therefore also counted without it. A value “on a cluster” is a hybrid's on the slab, corrected to the named method on a cluster that is cut from it, and so isn't independent of that hybrid's."}], "members": [{"member": "F", "note": "Its own record lists a doubt. Earlier steps left its group in a pit, and the value includes the relief of any strain there.", "r²SCAN+rVV10": -4.12, "HSE06-D3(BJ)": -4.06, "rev-vdW-DF2": -4.39, "RPBE": -4.93}, {"member": "Cl", "note": "Its own record lists a doubt. Earlier steps left its group in a pit, and the value includes the relief of any strain there. Its layer is crowded, and the value includes that strain or its relief.", "r²SCAN+rVV10": -4.21, "HSE06-D3(BJ)": -3.97, "rev-vdW-DF2": -4.03, "RPBE": -5.66}], "agreement": {"margin": 0.03, "all methods but RPBE": {"on_each_member's_sign": {"agree": 2, "disagree": 0}, "on_each_pair's_order": {"agree": 0, "disagree": 1}}, "all methods": {"on_each_member's_sign": {"agree": 2, "disagree": 0}, "on_each_pair's_order": {"agree": 0, "disagree": 1}}, "HSE06-D3(BJ) against r²SCAN+rVV10": {"on_each_member's_sign": {"agree": 2, "disagree": 0}, "on_each_pair's_order": {"agree": 0, "disagree": 1}, "mean_difference": 0.15, "mean_absolute_difference_as_percent_of_the_mean_size": 3.6, "mean_absolute_difference_in_changes_between_members_as_percent_of_their_mean_size": 200.0}, "rev-vdW-DF2 against r²SCAN+rVV10": {"on_each_member's_sign": {"agree": 2, "disagree": 0}, "on_each_pair's_order": {"agree": 0, "disagree": 1}, "mean_difference": -0.045, "mean_absolute_difference_as_percent_of_the_mean_size": 5.4, "mean_absolute_difference_in_changes_between_members_as_percent_of_their_mean_size": 500.0}, "RPBE against r²SCAN+rVV10": {"on_each_member's_sign": {"agree": 2, "disagree": 0}, "on_each_pair's_order": {"agree": 1, "disagree": 0}, "mean_difference": -1.13, "mean_absolute_difference_as_percent_of_the_mean_size": 27.1, "mean_absolute_difference_in_changes_between_members_as_percent_of_their_mean_size": 711.1}}}]}